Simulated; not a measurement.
{"formula": "Bi4SnS7", "space_group": "P-3m1", "property": "Seebeck coefficient against doping and temperature", "of": {"carriers": "electrons"}, "method": {"name": "Boltzmann equation at a constant relaxation time, on HSE06's bands with spin–orbit coupling, as our own script fitted them to its levels and r²SCAN's", "program": "The DFT code and BoltzTraP2 26.3.1", "known_error": "In our tests on 16 doped crystals with gaps under 1 eV in r²SCAN, it missed 66 measured coefficients by 20 μV/K in the median, and nine in ten by under 70. Our checks add no k-points between the lines that a note describes, so a value can occasionally be off by several times what they show, above all where many bands cross near an edge, as in a supercell."}, "notes": ["The undoped values hang on the gap, and the coefficient above all on the assumption that electrons and holes have the same relaxation time. At 300 K they hold only for a perfect crystal, since a real one's defects can outnumber so few carriers.", "Each mass is that of one parabolic band with as many electrons and the same conductivity or Seebeck coefficient. Those are of the electrons alone, and count the undoped crystal's own among them.", "While one sign of carrier conducts, the coefficient depends on how the relaxation time changes with energy, and not on its length. The second set of values has scattering in proportion to the density of states, which in doped crystals missed measurements by more, nearly always falling short, and sometimes had the wrong sign.", "The highest power factor is sought among the dopings of 10¹⁷ to 10²¹ per cm³ that give the coefficient the carriers' own sign, and leave the Fermi level within 0.5 eV of the gap.", "Doping only moves the Fermi level in the static crystal's bands, which is crude at 10²¹ per cm³. Phonon drag and polarons are left out, and whether the crystal can be so doped or so heated isn't calculated.", "The remaining notes are on the crystal's structure and ground state.", "The ground state's two gaps alone don't show whether spin–orbit coupling has inverted the bands.", "Without spin–orbit coupling, the gap in r²SCAN+rVV10 of a compound of Pb, Bi or Po can be far wider than the real one, as it is in PbTe and Bi₂Te₃.", "With spin–orbit coupling a gap in r²SCAN+rVV10 is usually too narrow, unless the bands are inverted, so it needn't be nearer the real one than the gap without."], "caution": "Some of these results are doubtful; see the notes after them.", "structure": {"cell": {"a": 4.027, "c": 22.076}, "sites": [["Bi", "2d", "1/3", "2/3", 0.1619], ["Bi", "2d", "1/3", "2/3", 0.4158], ["Sn", "1a", 0, 0, 0], ["S", "1b", 0, 0, 0.5], ["S", "2c", 0, 0, 0.2261], ["S", "2d", "1/3", "2/3", 0.6489], ["S", "2d", "1/3", "2/3", 0.9234]], "relaxed_in": "r²SCAN+rVV10", "starting_structure": "a calculated one, made by putting other elements into a structure from the Materials Project or the Crystallography Open Database and relaxing it with the learned potential PET-OMat"}, "values": {"net_doping_per_cm3": [1e+18, 1e+19, 1e+20, 1e+21], "seebeck_coefficient_microvolt_per_K": {"300 K": [-352, -162, -46, null], "600 K": [-335, -234, -86, null], "900 K": [-206, -226, -123, null]}, "seebeck_coefficient_with_scattering_by_density_of_states_microvolt_per_K": {"300 K": [-316, -138, 7, null], "600 K": [-354, -195, -24, null], "900 K": [-249, -206, -57, null]}, "seebeck_coefficient_by_axis_microvolt_per_K": {"a": {"300 K": [-355, -164, -46, null], "600 K": [-344, -235, -86, null], "900 K": [-216, -231, -123, null]}, "c": {"300 K": [-262, -55, null, null], "600 K": [null, -103, null, null], "900 K": [292, 154, null, null]}}, "conductivity_over_relaxation_time_1e18_per_ohm_m_s": {"300 K": [0.095, 0.9, 6.5, null], "600 K": [0.13, 0.8, 6.2, null], "900 K": [0.64, 1.0, 5.7, null]}, "conductivity_over_relaxation_time_by_axis_1e18_per_ohm_m_s": {"a": {"300 K": [0.14, 1.3, 9.7, null], "600 K": [0.19, 1.2, 9.2, null], "900 K": [0.95, 1.5, 8.6, null]}, "c": {"300 K": [0.0088, 0.051, null, null], "600 K": [0.008, 0.026, null, null], "900 K": [0.037, 0.033, null, null]}}, "undoped_seebeck_coefficient_microvolt_per_K": {"300 K": -527, "600 K": -280, "900 K": -199}, "undoped_seebeck_coefficient_with_scattering_by_density_of_states_microvolt_per_K": {"300 K": -826, "600 K": -398, "900 K": -254}, "undoped_seebeck_coefficient_by_axis_microvolt_per_K": {"a": {"300 K": -591, "600 K": -299, "900 K": -210}, "c": {"300 K": 362, "600 K": 299, "900 K": 306}}, "undoped_conductivity_over_relaxation_time_1e18_per_ohm_m_s": {"300 K": 0.00026, "600 K": 0.083, "900 K": 0.62}, "undoped_conductivity_over_relaxation_time_by_axis_1e18_per_ohm_m_s": {"a": {"300 K": 0.00037, "600 K": 0.12, "900 K": 0.9}, "c": {"300 K": 5.3e-05, "600 K": 0.008, "900 K": 0.038}}, "undoped_carriers_of_each_sign_per_cm3": {"300 K": 2300000000000000.0, "600 K": 8.8e+17, "900 K": 7.6e+18}, "fermi_level_above_the_conduction_band_bottom_eV": {"300 K": [-0.04, 0.03, 0.22, null], "600 K": [-0.12, -0.01, 0.2, null], "900 K": [-0.09, -0.04, 0.17, null]}, "conductivity_mass_in_electron_masses": {"300 K": [0.3, 0.31, 0.43, null], "600 K": [0.34, 0.35, 0.46, null], "900 K": [0.4, 0.41, 0.49, null]}, "seebeck_mass_in_electron_masses": {"300 K": [0.33, 0.32, 0.33, null], "600 K": [0.3, 0.3, 0.33, null], "900 K": [0.31, 0.31, 0.34, null]}, "highest_power_factor_over_relaxation_time_1e10_W_per_m_K2_s": {"300 K": 2.4, "600 K": 5.1, "900 K": 8.7}, "doping_at_that_power_factor_per_cm3": {"300 K": 1e+19, "600 K": 3e+19, "900 K": 8e+19}, "seebeck_coefficient_at_that_power_factor_microvolt_per_K": {"300 K": -165, "600 K": -158, "900 K": -135}, "gap_of_these_bands_eV": 0.5}, "ground_state": {"method": "r²SCAN+rVV10", "program": "dft", "energy_above_hull_meV_per_atom": 42, "magnetic_order": "none"}, "notes_on_the_results": {"notes": ["The bands are r²SCAN's, corrected by a fit to HSE06's own levels at 34 k-points. Near the edges the fit misses a point that is left out of it by about 2 meV, on average.", "The bands have a gap of 0.50 eV, against a gap of 0.26 eV in r²SCAN with spin–orbit coupling. HSE06 was made self-consistent on a thin k-mesh, which can widen a narrow gap by about 0.05 eV.", "The sums count the calculated bands' states within 1.2 eV of the band edges, with BoltzTraP2's limit on the Fermi function's argument (fd._FD_XMAX) set to 60. For the second set, our script finds the mean squared velocity at each energy in bins of 0.005 meV, on up to eight randomly shifted k-meshes.", "BoltzTraP2 interpolated the bands from 413 k-points that symmetry leaves distinct, and misses further points near the edges by about 3 meV. The crystal's lattice planes lie up to 22.1 Å apart, so each k-point near a band edge was put on a line of 16 across the zone, at right angles to those planes. As a check, the sums were repeated with lines of half as many, and with a Fourier series that is smoother from one line to the next, each time with other random shifts. That changes the given tables of Seebeck coefficients and conductivities by 5% or less, with a coefficient's size taken as at least 86 μV/K and at most 500. Any that it changes by over 5%, or doesn't give, is null, as is an axis's coefficient wherever its conductivity is. So is any mass or power factor that rests on one, or itself changes by over 10%, or whose best doping isn't settled. The values along an axis are null wherever it conducts under 2% as well as the best, since the fit's errors of a few meV can exceed the bands' own dispersion along it.", "The undoped crystal's own electrons and holes change the coefficient by 10 μV/K or more up to 10¹⁸ per cm³ at 600 K and up to 10¹⁹ at 900 K, and the second set's often at heavier doping and lower temperature too. Those values hang on the gap, and on giving electrons and holes the same relaxation time.", "A Seebeck coefficient is also null where the Fermi level would lie over 0.5 eV beyond the gap, which wasn't calculated.", "The values without an axis are for grains of all orientations side by side. It can conduct under 5% as well along c as it does at best, so the coefficient there is of little use, and a few carriers of the other sign can set it.", "The remaining notes are on the crystal's structure and ground state.", "Another structure of this formula, one built by analogy with a form of SnSb₄S₇, in space group P2_1/m, lies 16 meV per atom below the crystal."]}, "run_times": {"this_property": ["r²SCAN single point, 2 runs (12 atoms): 9 s (36 k-points) and 13 s (162 k-points) on 4 vCPUs (AMD EPYC).", "r²SCAN single point with band energies (12 atoms, 144 k-points, bands at 72 k-points): 9 s on 16 vCPUs (Intel Xeon).", "r²SCAN single point with band energies (12 atoms, 144 k-points, bands at 31 k-points): 21 s on 4 vCPUs (AMD EPYC).", "r²SCAN+SOC single point with band energies, 7 runs (12 atoms, 98 k-points): from 7 s (bands at 4 k-points) to 1.8 min (bands at 108 k-points) on 16 vCPUs, summing to 6.0 min.", "Gaussian-process model of a hybrid's correction to the bands, 3 runs: 1 s each on 4 vCPUs (Intel Xeon), summing to 3 s.", "HSE06+SOC single point with band energies, 2 runs (12 atoms, 16 k-points, light settings): 2.5 min (bands at 18 k-points) and 2.7 min (bands at 12 k-points) on 16 vCPUs (AMD EPYC).", "BoltzTraP2, band interpolation and Boltzmann transport, 3 runs (12 atoms, 8 bands): from 9 s (209 irreducible k-points) to 34 s (413 irreducible k-points) on 4 vCPUs (AMD EPYC), summing to 74 s.", "Together these used 3.1 vCPU-hours."]}}